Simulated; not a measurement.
{"series": "Crystals of M(CH2tBu)(acac)(Me) (CH2tBu is CC(C)(C)[CH2-]; acac is CC(=O)C=C(C)[O-]; Me is [CH3-])", "what_changes": "the metal M, or the crystal's form", "about": "These values are gathered from the members' own records, and the series may have further members that aren't given here. A pair of members is compared in the methods that have both. The methods disagree on it if two put it in opposite orders, each by more than any stated margin, and it's otherwise too close to tell if one is within that margin. Signs are counted likewise. A percentage is null where the mean size is within the margin. Agreement between methods doesn't show that they're right.", "quantities": [{"quantity": "the static energy of sublimation, in kJ/mol", "methods_and_checks": ["Plane-wave PAW DFT in VASP 6.6.1, at 520 eV, without spin–orbit coupling. rev-vdW-DF2 relaxed the crystal, with its cell and in its starting symmetry unless a mode at Γ proved clearly unstable, and the free molecule. r²SCAN-D4, r²SCAN+rVV10 and, in all but the dearest crystals, PBE0-D4 are single points on those structures. The compound is taken to stay this crystal and to evaporate whole: melting, other crystal forms, the loss of a ligand and decomposition weren't calculated, so a value doesn't show that it can be sublimed. In a check against measurements, rev-vdW-DF2 met our marks for enthalpies and temperatures, but missed our mark for changes between like compounds. They're mostly halides, carbonyls, cyclopentadienyls and β-diketonates, with no amide or alkoxide. Some vibrations, single points and gases' shapes were redone after its first scores. On 69 measured crystals the enthalpy's mean error was 13% in rev-vdW-DF2, 13% in r²SCAN-D4, 19% in r²SCAN+rVV10 and 11% in PBE0-D4, with biases of +8%, +3%, +17% and +3%. Part of that is the measurements', as two of one compound differ by 13% on average, in the 39 that have several. In rev-vdW-DF2 the change between 92 like pairs was off by 14 kJ/mol (81% of its mean size), with the right sign in 40 of the 53 changes of 10 kJ/mol or more. On 29, the kelvins at which a measured pressure is reached were off by 8%, 12%, 8% and 12%, in that order of methods, and the pressures by a mean 1.0, 1.6, 1.0 and 1.7 powers of ten. For the 16 metal-organics, hypothetical packings included, log10 of the calculated pressure over the measured one averaged +1.2, +1.9, +0.1 and +2.4, and 9 M(acac)3's entropies of sublimation were 12 to 20% too high, which r²SCAN+rVV10's high enthalpies offset. Hypothetical packings were off by 24% in 25 enthalpies and 15% in 6 temperatures, in rev-vdW-DF2. The worst temperature, ZrBr4's, was off by -44%."], "members": [{"member": "Ga(CH2tBu)(acac)(Me) in P2_1/c, hypothetical, packed as its analogue in COD 4062246", "rev-vdW-DF2": 89.6, "r²SCAN-D4": 84.2, "r²SCAN+rVV10": 93.7, "PBE0-D4": 82.2}, {"member": "In(CH2tBu)(acac)(Me) in P2_1/c, COD 4062246", "note": "Free In(CH2tBu)(acac)(Me) has 1 mode under 15 cm⁻¹ in size. Unless it's only a group's turning, such a mode swings too far in the harmonic model, and each may overstate the pressure two to four times.", "rev-vdW-DF2": 109.0, "r²SCAN-D4": 104.7, "r²SCAN+rVV10": 118.5, "PBE0-D4": 97.4}], "agreement": {"margin": 2.0, "all methods": {"on_each_member's_sign": {"agree": 2, "disagree": 0}, "on_each_pair's_order": {"agree": 1, "disagree": 0}}, "r²SCAN-D4 against rev-vdW-DF2": {"on_each_member's_sign": {"agree": 2, "disagree": 0}, "on_each_pair's_order": {"agree": 1, "disagree": 0}, "mean_difference": -4.85, "mean_absolute_difference_as_percent_of_the_mean_size": 4.9, "mean_absolute_difference_in_changes_between_members_as_percent_of_their_mean_size": 5.7}, "r²SCAN+rVV10 against rev-vdW-DF2": {"on_each_member's_sign": {"agree": 2, "disagree": 0}, "on_each_pair's_order": {"agree": 1, "disagree": 0}, "mean_difference": 6.8, "mean_absolute_difference_as_percent_of_the_mean_size": 6.8, "mean_absolute_difference_in_changes_between_members_as_percent_of_their_mean_size": 27.8}, "PBE0-D4 against rev-vdW-DF2": {"on_each_member's_sign": {"agree": 2, "disagree": 0}, "on_each_pair's_order": {"agree": 1, "disagree": 0}, "mean_difference": -9.5, "mean_absolute_difference_as_percent_of_the_mean_size": 9.6, "mean_absolute_difference_in_changes_between_members_as_percent_of_their_mean_size": 21.6}}}]}